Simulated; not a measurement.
{"formula": "NbCl4", "space_group": "C2/m", "property": "relaxed structure and formation energy", "method": {"name": "r²SCAN+rVV10", "program": "dft", "known_error": "On crystals of molecules or chains in our tests, it missed measured formation enthalpies by 0.07 eV per atom and volumes by 3% on average. Its competing phases and elements may have used one too. Put on one zero, their energies agreed within 0.13 meV per atom in nine of ten, but about one magnetic run in fifty ended in another state."}, "notes": ["A learned potential took the relaxation's first steps, and DFT finished it. No distortion of lower symmetry was looked for, except any that an order of spins or orbitals brings, so the crystal may be unstable against one.", "The hull is built from a list of measured and predicted phases of these elements, in the same method. Most of those were relaxed by a learned potential and then loosely by DFT, which in a few left the potential's cell as it was.", "In our tests the cohesive energies of 22 transition metals missed by 0.4 eV per atom on average, and a compound carries its elements' errors in proportion.", "A label such as Cl1 counts that element's sites, in the structure's order.", "The formation energy is relative to bcc Nb and Cl₂ molecules.", "The gap of a halide in r²SCAN+rVV10 is typically 25 to 35% too narrow, by our tests."], "structure": {"cell": {"a": 11.724, "b": 6.801, "c": 8.185, "beta": 131.88}, "sites": [["Nb", "4g", 0, 0.2194, 0], ["Cl", "4i", 0.2175, 0, 0.1807], ["Cl", "4i", 0.3099, 0, 0.8416], ["Cl", "8j", 0.0308, 0.2448, 0.3087]], "relaxed_in": "r²SCAN+rVV10", "before_relaxation": {"source": "a measured one from the Crystallography Open Database", "space_group": "C2/m", "cell": {"a": 11.823, "b": 6.823, "c": 8.14, "beta": 131.56}, "sites": [["Nb", "4g", 0, 0.222, 0], ["Cl", "4i", 0.2132, 0, 0.1851], ["Cl", "4i", 0.3327, 0, 0.8571], ["Cl", "8j", 0.023, 0.2437, 0.3019]]}}, "values": {"formation_energy_eV_per_atom": -1.619, "energy_above_hull_meV_per_atom": 0, "cohesive_energy_eV_per_atom": 4.02, "band_gap_eV": 1.23, "gap_is_direct": false, "least_direct_gap_eV": 1.26, "density_g_per_cm3": 3.21, "volume_Å3_per_atom": 24.3, "magnetic_order": "none", "dimensions_of_bonding": 1, "is_polar": false, "nearest_neighbours_Å": {"Nb–Cl": 2.31}, "neighbours": {"Nb": "6 Cl (2 at 2.31, 2 at 2.43 and 2 at 2.54 Å) and 1 Nb at 2.99 Å [NbCl₆ octahedron, angles 82 to 104°]", "Cl1": "2 Nb at 2.43 Å (76° apart)", "Cl2": "2 Nb at 2.54 Å (98° apart)", "Cl3": "1 Nb at 2.31 Å"}, "lowest_mixture_of_other_formulas": [{"formula": "NbCl5", "space_group": "C2/m", "share_of_atoms": 0.686, "formation_energy_eV_per_atom": -1.579, "structure_is_from": "the Materials Project"}, {"formula": "Nb3Cl8", "space_group": "P-3m1", "share_of_atoms": 0.314, "formation_energy_eV_per_atom": -1.655, "structure_is_from": "the Materials Project"}], "energy_above_that_mixture_meV_per_atom": -16}, "measured": ["Measured at an unlisted temperature: a = 11.823 Å, b = 6.823 Å, c = 8.140 Å and β = 131.56° (Taylor et al., Inorganic Chemistry 16, 721, 1977; COD 4343693). The relaxed volume is 1.1% smaller. In the measured cell, the relaxed fractional coordinates put every atom within 0.21 Å of its measured place.", "Measurements find no magnetic order (diamagnetic through Nb–Nb bonds; quoted by Wikipedia).", "Measured: density 3.2 g/cm³ (monoclinic, 298 K).", "Measured: formation enthalpy -694.5 kJ/mol (298 K).", "Measured: formation enthalpy -695 kJ/mol (298 K).", "Measured: volume 24.57 Å³/atom (diffraction)."], "notes_on_the_results": {"notes": ["Through its 6 Cl, Nb shares edges with 2 Nb.", "The strongest bonds, judged by their lengths, form chains, and the shortest contact between those is Cl–Cl at 3.53 Å.", "Another structure of this formula, one built by analogy with a form of NbI₄, in space group Cmc2_1, is level with the crystal, and has nearly the same volume.", "No lower state came from starting with parallel or opposed spins.", "The band gap is indirect, from a point near k = (0.5, 0.17, −0.67) to Γ. The least direct gap lies at Γ. Here k is in the reciprocal axes of the conventional cell."]}, "run_times": {"relaxation_and_ground_state": ["r²SCAN+rVV10 single point, 3 runs (10 atoms): from 6 s (3×3×3 k-mesh, light settings) to 13 s (45 k-points, spin-polarised) on 4 vCPUs, summing to 30 s.", "r²SCAN+rVV10 relaxation, 2 runs (10 atoms): 6 s (180 k-points, 2 steps) and 8 s (45 k-points, 9 steps) on 16 vCPUs (AMD EPYC).", "r²SCAN+rVV10 single point with band energies (10 atoms, 45 k-points, bands at 69 k-points): 6 s on 16 vCPUs (AMD EPYC).", "r²SCAN+rVV10 single point with band energies (10 atoms, 45 k-points, bands at 20 k-points): 7 s on 4 vCPUs (AMD EPYC).", "Together these used 7.8 vCPU-minutes."]}}